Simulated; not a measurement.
{"formula": "CrS2", "space_group": "P6_3/mmc", "property": "band gap", "method": {"name": "HSE06, without phonons or spin–orbit coupling", "program": "dft", "known_error": "In our tests on 44 magnetic insulators of 3d metals, HSE06 missed the measured gap, mostly an edge of absorption, by 0.7 eV on average, and was usually too wide."}, "notes": ["Whether the gap is direct is judged in the zone of the magnetic cell, which is 4 times as large as the crystal's primitive cell and folds its bands.", "HSE06 can open a false gap in a magnetic chalcogenide, pnictide or intermetallic compound of V, Cr, Fe, Co or Ni that is really a metal, or make a real gap far too wide: in one of our tests three times the measured one.", "The remaining notes are on the crystal's structure and ground state.", "r²SCAN+rVV10 can choose the wrong magnetic order, or give one to a crystal that really has none."], "caution": "The crystal's structure or ground state is in some doubt; see the notes after the results.", "values": {"band_gap_eV": 1.01, "gap_type": "indirect", "least_direct_gap_eV": 1.13}, "structure": {"cell": {"a": 3.108, "c": 12.151}, "sites": [["Cr", "2c", "1/3", "2/3", 0.25], ["S", "4f", "1/3", "2/3", 0.6304]], "relaxed_in": "r²SCAN+rVV10", "starting_structure": "a guess, made by putting other elements into a known structure and scaling its cell"}, "ground_state": {"method": "r²SCAN+rVV10", "program": "dft", "energy_above_hull_meV_per_atom": 177, "band_gap_eV": 0.7, "magnetic_order": "antiferromagnetic"}, "notes_on_the_results": {"notes": ["The remaining notes are on the crystal's structure and ground state.", "Another structure of this formula, one from the Materials Project in space group P-3m1, lies 56 meV per atom below the crystal.", "A non-collinear magnetic order, of which none was calculated, is likely to be lower.", "In its magnetic order, a distortion strains the crystal by up to 0.4%, which is averaged out in the structure that is given."]}, "run_times": {"this_property": ["HSE06 single point with band energies (24 atoms, 18 k-points, bands at 8 k-points, spin-polarised): 52 s on 16 vCPUs (AMD EPYC).", "PBEsol+U single point, 4 runs (24 atoms, 8 k-points, spin-polarised): 10 to 14 s each on 4 vCPUs (Intel Xeon), summing to 49 s.", "PBEsol+U search for the lowest filling of the orbitals (24 atoms, 8 k-points, spin-polarised, light settings): 37 s on 4 vCPUs (Intel Xeon).", "HSE06 single point (24 atoms, 18 k-points, spin-polarised): 2.2 min on 16 vCPUs (Intel Xeon).", "Together these used 55 vCPU-minutes."]}}